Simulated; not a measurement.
{"material": "amorphous SiO₂/largely crystalline HfO₂ with an oxide layer of 50% B and 50% V", "family": "dipole layers between amorphous silica and largely crystalline hafnia", "design": {"dopant": "B", "codopant": "V", "share": 50}, "added_cations_1e14_per_cm2": {"B": 3.63, "V": 3.63}, "method": "Learned potentials made this structure. NEP89 quenched the two films, and PET-MAD relaxed them, and then, with every mass set to 25 u, melted the middle of the stack at 5000 K, held it at 3200 K for 4.5 ps, cooled it to 1400 K in 9 ps and then to 100 K, and relaxed it. r²SCAN at 500 eV (PAW, Γ point, dipole correction) then relaxed it for up to 12 steps, towards 0.12 eV/Å. Atoms tagged 0 stayed where the potentials put them, and those tagged 2 moved as one body. The undoped stacks' and crystalline oxides' values were calculated beforehand in the DFT code, with the same PAW files. A threshold shift is the vacuum step of a blank, which is the same stack with a layer of HfO₂, less this stack's.", "check_against_measurements": "This method missed its check: for six elements, differences between mean shifts were 0.32 V off, where 0.25 was allowed and predicting no change gives 0.44. That supports a large change's direction, and not its size. The other quantities are unchecked. No measured shift was compared for B. No measured shift was compared for V.", "limits": "There is no silicon channel, gate metal or fixed charge, and the layer was put at the interface by hand. The potentials have no explicit long-range electrostatics. PET-MAD's energies favour large dipoles more than r²SCAN's do, so it probably exaggerates differences between layers. The slab's free faces can set its gap. The melt's height is fixed by an assumed volume for each oxide, which the added thickness mostly repeats.", "note": "This is one small glass. Its step scatters from glass to glass by 0.6 to 1.2 V, depending on the layer, so only the mean of many is a prediction. A state's shares are as the DFT code divides it among the atoms, and another division would give other shares.", "zero_of_the_shifts": "The blank only adds HfO₂ to HfO₂, which should shift nothing, yet its vacuum step lies 0.26 ± 0.05 V from that of the stack with no layer, for an unknown cause. So the zero of these shifts is unsure by about that much, and those from the blank were mostly more negative than the measured ones. This layer's mean shift is negative from the blank and positive from the stack with no layer, so the calculation doesn't show which way it moves a threshold.", "threshold_shift_of_all_cells_V": {"mean": -0.164, "standard_error": 0.074, "cells": 119, "mean_from_the_stack_with_no_layer": 0.111}, "r2SCAN": {"vacuum_step_hafnia_less_silica_eV": -1.066, "slab_gap_eV": 1.893, "highest_filled_state_shares": {"Si": 0.0, "O": 0.93, "Hf": 0.04, "B": 0.03, "V": 0.0}, "lowest_empty_state_shares": {"Si": 0.0, "O": 0.23, "Hf": 0.01, "B": 0.0, "V": 0.76}, "threshold_shift_V": -0.955, "largest_force_left_eV_per_angstrom": 1.583, "dopants": {"B": {"effective_coordination_number": 2.94, "oxygen_bond_angstrom": 1.363, "share_of_its_oxygens_on_Si": 0.1, "share_of_its_oxygens_on_Hf": 0.6}, "V": {"effective_coordination_number": 3.74, "oxygen_bond_angstrom": 1.72, "share_of_its_oxygens_on_Si": 0.13, "share_of_its_oxygens_on_Hf": 0.6}}, "Si_O_Si_bridges": 46, "oxygens_on_one_Si": 4, "O_O_bonds": 0}, "structure_from_the_learned_potentials": {"cell_angstrom": [10.5, 10.5, 29.0], "elements": "Si O O Si O O Si O O O O O O O O O O O Si Si O Si O O O O Si Si O O Si O O Si Si O Si O Si Si O O O O Si Si O O O O O O O Si Si O O O Si Si Si O O Si O O O Si O O O Si O Hf Hf O Hf O O O Hf O O Hf O O O O O O Hf Hf Hf O O O O Hf O Hf Hf O O Hf Hf O O Hf O Hf Hf O Hf O Hf O Hf O O O O O Hf O O Hf O O O Hf O O O O O O O O O O O Hf O Hf B V O O O V B O O O O O O O O B V V O O O B O O", "tags": "110110010111001001101111011001000100010100000111100100100011011010001010111222122112212221121211222211121221122221121111221122121121211221221112111111111111111111111111", "positions_angstrom": [[4.484, 9.624, 11.424], [3.552, 6.801, 9.563], [6.627, 9.704, 5.292], [10.146, 0.634, 11.09], [7.527, 6.207, 12.097], [6.718, 4.893, 7.485], [4.509, 2.993, 8.199], [5.89, 2.906, 9.032], [7.6, 8.615, 7.583], [2.063, 0.988, 14.349], [5.087, 5.639, 11.302], [7.435, 9.672, 9.899], [5.556, 5.339, 5.148], [1.045, 4.351, 5.809], [4.232, 9.91, 9.83], [8.348, 3.036, 8.149], [1.243, 9.675, 5.422], [7.385, 4.73, 10.069], [0.868, 6.149, 10.975], [0.204, 8.68, 6.199], [4.216, 8.053, 11.748], [7.559, 9.885, 11.5], [3.375, 10.412, 12.317], [1.021, 7.41, 9.95], [4.457, 6.346, 7.268], [8.633, 0.6, 11.714], [3.783, 6.615, 11.143], [7.862, 9.688, 6.368], [9.864, 2.401, 6.112], [0.501, 4.75, 10.204], [4.021, 10.445, 8.308], [7.293, 3.114, 5.7], [2.915, 6.08, 5.175], [0.832, 3.186, 9.814], [3.371, 5.82, 8.33], [4.822, 3.277, 6.619], [7.117, 3.914, 8.729], [10.438, 9.831, 10.19], [1.555, 5.878, 6.065], [6.614, 5.946, 10.81], [3.652, 4.265, 8.748], [3.831, 10.454, 5.188], [1.917, 5.953, 7.646], [3.85, 1.557, 8.398], [6.113, 4.17, 6.147], [2.044, 10.295, 13.255], [6.556, 7.199, 9.755], [10.19, 6.579, 12.009], [5.99, 10.056, 11.947], [1.891, 1.73, 6.041], [5.171, 9.845, 7.326], [2.041, 2.799, 10.906], [8.015, 0.734, 6.857], [0.844, 2.901, 6.545], [8.764, 7.121, 12.566], [9.223, 9.119, 5.69], [2.683, 10.059, 7.473], [0.941, 3.118, 8.159], [10.489, 8.47, 9.32], [7.608, 8.264, 9.132], [2.395, 0.167, 5.986], [2.35, 6.048, 11.699], [8.332, 8.635, 12.191], [8.362, 2.306, 6.678], [0.858, 0.547, 12.259], [4.749, 7.971, 5.269], [0.517, 7.113, 5.807], [4.431, 6.442, 5.654], [9.083, 7.666, 9.43], [0.293, 8.938, 7.806], [10.266, 2.002, 10.228], [5.069, 9.499, 5.727], [2.694, 2.062, 18.015], [9.181, 7.183, 18.399], [3.655, 3.917, 18.344], [3.694, 9.124, 22.032], [4.811, 7.375, 22.321], [6.176, 0.372, 23.794], [2.317, 0.461, 20.05], [3.692, 5.629, 22.033], [4.809, 0.374, 22.318], [2.699, 3.511, 13.623], [2.593, 5.914, 14.693], [7.475, 9.118, 23.422], [3.694, 2.126, 22.031], [10.274, 5.463, 18.212], [8.944, 5.621, 22.033], [6.22, 2.118, 21.835], [8.619, 0.368, 23.844], [1.871, 4.645, 17.003], [6.506, 2.112, 19.767], [2.226, 9.122, 23.426], [1.109, 5.397, 19.781], [3.37, 3.876, 23.845], [6.52, 4.556, 15.662], [4.934, 3.908, 20.129], [8.619, 3.867, 23.843], [4.809, 3.877, 22.319], [8.624, 7.37, 23.85], [7.471, 2.118, 23.42], [3.681, 0.097, 18.528], [5.212, 5.444, 17.977], [5.401, 2.512, 18.055], [2.223, 2.125, 23.421], [6.516, 9.306, 19.765], [0.927, 3.875, 23.795], [8.946, 9.118, 22.032], [4.127, 7.396, 18.282], [0.959, 3.109, 15.471], [10.063, 7.37, 22.324], [10.059, 3.87, 22.32], [0.974, 9.113, 21.842], [7.474, 5.619, 23.422], [9.909, 9.005, 17.776], [0.991, 9.406, 19.512], [3.375, 7.377, 23.852], [1.106, 2.075, 19.728], [7.611, 5.769, 18.271], [7.882, 7.872, 19.669], [5.814, 7.215, 16.29], [6.222, 9.116, 21.838], [6.182, 7.37, 23.795], [1.419, 1.215, 16.389], [5.249, 9.156, 18.242], [6.177, 3.873, 23.793], [2.223, 5.625, 23.425], [5.229, 7.237, 20.105], [0.97, 2.118, 21.837], [7.535, 3.756, 19.9], [10.251, 3.891, 16.914], [6.221, 5.62, 21.837], [2.333, 3.724, 19.859], [0.972, 5.619, 21.839], [7.504, 0.469, 19.379], [10.313, 0.403, 20.174], [3.37, 0.376, 23.844], [8.943, 2.117, 22.029], [8.433, 6.802, 16.412], [0.932, 7.369, 23.8], [0.928, 0.374, 23.794], [0.149, 7.403, 19.948], [6.355, 5.366, 19.801], [2.875, 5.922, 18.911], [10.06, 0.369, 22.32], [9.723, 9.577, 16.501], [1.665, 2.555, 12.679], [3.917, 3.73, 16.044], [3.216, 7.882, 16.421], [5.014, 0.45, 20.171], [2.513, 4.278, 15.398], [5.422, 1.777, 16.82], [10.402, 3.812, 20.271], [8.841, 6.978, 14.155], [0.237, 3.197, 12.83], [1.804, 10.2, 17.638], [8.472, 3.394, 16.229], [0.697, 7.278, 15.97], [2.891, 8.637, 19.209], [0.151, 2.277, 17.877], [7.156, 3.321, 15.948], [2.09, 7.537, 15.222], [6.653, 5.923, 16.735], [10.251, 0.245, 16.108], [6.412, 2.174, 15.931], [4.574, 0.759, 16.707], [8.775, 7.598, 15.345], [8.978, 8.926, 15.526], [1.845, 8.835, 13.897]]}, "structure_after_r2SCAN": {"cell_angstrom": [10.5, 10.5, 29.0], "elements": "Si O O Si O O Si O O O O O O O O O O O Si Si O Si O O O O Si Si O O Si O O Si Si O Si O Si Si O O O O Si Si O O O O O O O Si Si O O O Si Si Si O O Si O O O Si O O O Si O Hf Hf O Hf O O O Hf O O Hf O O O O O O Hf Hf Hf O O O O Hf O Hf Hf O O Hf Hf O O Hf O Hf Hf O Hf O Hf O Hf O O O O O Hf O O Hf O O O Hf O O O O O O O O O O O Hf O Hf B V O O O V B O O O O O O O O B V V O O O B O O", "tags": "110110010111001001101111011001000100010100000111100100100011011010001010111222122112212221121211222211121221122221121111221122121121211221221112111111111111111111111111", "positions_angstrom": [[4.43, 9.712, 11.403], [3.559, 6.801, 9.565], [6.627, 9.704, 5.292], [10.072, 0.801, 11.056], [7.568, 6.287, 12.124], [6.718, 4.893, 7.485], [4.509, 2.993, 8.199], [5.894, 2.903, 9.024], [7.6, 8.615, 7.583], [2.174, 1.532, 14.037], [5.101, 5.746, 11.354], [7.312, 9.798, 9.8], [5.556, 5.339, 5.148], [1.045, 4.351, 5.809], [4.221, 9.897, 9.802], [8.348, 3.036, 8.149], [1.243, 9.675, 5.422], [7.341, 4.765, 10.068], [0.873, 6.278, 10.943], [0.204, 8.68, 6.199], [4.15, 8.156, 11.756], [7.477, 10.027, 11.395], [3.303, 10.592, 12.17], [1.034, 7.595, 9.99], [4.457, 6.346, 7.268], [8.531, 0.748, 11.608], [3.781, 6.696, 11.157], [7.862, 9.688, 6.368], [9.864, 2.401, 6.112], [0.557, 4.894, 10.12], [4.021, 10.445, 8.308], [7.293, 3.114, 5.7], [2.915, 6.08, 5.175], [0.862, 3.303, 9.802], [3.371, 5.82, 8.33], [4.822, 3.277, 6.619], [7.117, 3.914, 8.729], [10.376, 10.046, 10.081], [1.555, 5.878, 6.065], [6.632, 6.002, 10.845], [3.652, 4.265, 8.748], [3.831, 10.454, 5.188], [1.917, 5.953, 7.646], [3.85, 1.557, 8.398], [6.113, 4.17, 6.147], [1.993, 10.658, 13.132], [6.567, 7.254, 9.786], [10.179, 6.682, 11.969], [5.93, 10.162, 11.911], [1.891, 1.73, 6.041], [5.171, 9.845, 7.326], [2.132, 2.914, 10.815], [8.015, 0.734, 6.857], [0.844, 2.901, 6.545], [8.772, 7.299, 12.494], [9.223, 9.119, 5.69], [2.683, 10.059, 7.473], [0.941, 3.118, 8.159], [10.472, 8.611, 9.342], [7.581, 8.342, 9.146], [2.395, 0.167, 5.986], [2.329, 6.161, 11.696], [8.284, 8.756, 11.985], [8.362, 2.306, 6.678], [0.699, 0.658, 12.244], [4.749, 7.971, 5.269], [0.517, 7.113, 5.807], [4.431, 6.442, 5.654], [9.071, 7.808, 9.496], [0.293, 8.938, 7.806], [10.235, 2.22, 10.295], [5.069, 9.499, 5.727], [3.03, 2.913, 17.662], [9.399, 8.035, 18.193], [3.938, 4.755, 18.107], [3.9, 10.041, 21.793], [5.017, 8.292, 22.082], [6.382, 1.289, 23.554], [2.516, 1.399, 19.756], [3.898, 6.546, 21.794], [5.015, 1.291, 22.079], [3.094, 4.064, 13.306], [3.183, 6.624, 14.32], [7.681, 10.035, 23.183], [3.9, 3.043, 21.792], [10.625, 6.378, 17.937], [9.15, 6.538, 21.794], [6.426, 3.035, 21.596], [8.825, 1.285, 23.605], [2.488, 5.464, 16.631], [6.759, 3.03, 19.558], [2.432, 10.039, 23.187], [1.355, 6.282, 19.563], [3.576, 4.793, 23.606], [6.898, 5.515, 15.459], [5.172, 4.802, 19.924], [8.825, 4.784, 23.604], [5.014, 4.794, 22.08], [8.83, 8.287, 23.611], [7.677, 3.034, 23.18], [3.936, 1.025, 18.244], [5.447, 6.333, 17.76], [5.766, 3.538, 17.821], [2.429, 3.041, 23.182], [6.697, 10.211, 19.508], [1.133, 4.792, 23.556], [9.151, 10.035, 21.793], [4.316, 8.256, 18.034], [1.471, 3.931, 15.142], [10.269, 8.287, 22.085], [10.265, 4.786, 22.08], [1.18, 10.03, 21.602], [7.68, 6.536, 23.183], [10.253, 9.699, 17.415], [1.24, 10.303, 19.298], [3.581, 8.294, 23.613], [1.235, 3.004, 19.446], [7.851, 6.612, 18.03], [8.1, 8.823, 19.389], [5.809, 8.04, 16.045], [6.428, 10.033, 21.598], [6.388, 8.287, 23.556], [1.509, 2.106, 16.195], [5.436, 10.008, 17.976], [6.383, 4.79, 23.554], [2.429, 6.542, 23.186], [5.428, 8.137, 19.852], [1.176, 3.035, 21.598], [7.774, 4.674, 19.772], [10.747, 5.066, 16.359], [6.427, 6.537, 21.598], [2.544, 4.568, 19.553], [1.178, 6.535, 21.6], [7.711, 1.367, 19.166], [10.52, 1.315, 19.885], [3.575, 1.293, 23.604], [9.149, 3.034, 21.79], [8.451, 7.943, 16.267], [1.138, 8.286, 23.561], [1.134, 1.291, 23.555], [0.35, 8.296, 19.753], [6.588, 6.25, 19.578], [3.126, 6.778, 18.737], [10.265, 1.286, 22.08], [10.078, 10.275, 16.151], [1.937, 2.994, 12.632], [4.46, 4.37, 15.603], [3.066, 8.397, 16.269], [5.219, 1.372, 19.904], [3.086, 4.943, 15.009], [5.902, 2.753, 16.635], [10.618, 4.718, 20.035], [8.904, 7.467, 14.088], [0.52, 3.662, 12.763], [2.05, 11.097, 17.355], [8.97, 4.48, 15.733], [0.818, 7.053, 15.479], [3.109, 9.54, 18.945], [0.467, 3.412, 17.487], [7.638, 4.32, 15.679], [2.189, 7.855, 15.002], [6.828, 6.87, 16.51], [10.397, 1.041, 15.873], [6.948, 3.167, 15.807], [5.14, 1.672, 16.576], [9.025, 8.311, 15.101], [9.633, 9.501, 15.075], [1.84, 9.259, 13.927]]}, "run_times": ["melt and quench of 2 cells with the learned potential PET-MAD, 64 runs (168 atoms): 3,073 to 8,856 s each on 4 vCPUs (AMD EPYC, Intel Xeon).", "r²SCAN relaxation, 128 runs (168 atoms): 133 to 904 s each on 16 vCPUs (AMD EPYC, Intel Xeon).", "HSE06 single point, 4 runs (168 atoms): 426 to 1,150 s each on 16 vCPUs (AMD EPYC, Intel Xeon)."]}